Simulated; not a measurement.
{"series": "Rh(CH2CHCHCH2)(Cp)* → Rh(CH2CHCHCH2)* + (Cp)* (Cp is cyclopentadienyl, C5H5) on Rh(111)", "what_changes": "the layer that covers the face", "about": "These values are gathered from the members' own records, and the series may have further members that aren't given here. A pair of members is compared in the methods that have both. The methods disagree on it if two put it in opposite orders, each by more than any stated margin, and it's otherwise too close to tell if one is within that margin. Signs are counted likewise. A percentage is null where the mean size is within the margin. Agreement between methods doesn't show that they're right.", "quantities": [{"quantity": "the top above the free molecule, in eV", "methods_and_checks": ["Plane-wave PAW DFT. rev-vdW-DF2 made the structures and vibrations, from starts that learned potentials proposed, and r²SCAN+rVV10, optB88-vdW and RPBE are single points on those structures. optB88-vdW is close kin to rev-vdW-DF2, so their agreement shows little. RPBE has no dispersion, so it binds large fragments too weakly, to the slab and to each other. A star marks what is adsorbed. Energies are electronic, with no zero-point energy unless they say so. PET-MAD ran with D3 dispersion. A covered cell keeps its whole layer, and no barrier to getting through that is counted. Against 15 barriers of small molecules on Ru, Rh, Ir and NiAl, derived from measurements (three are those of functionals that match molecular beams, one of them RPBE), the mean absolute error was 0.41 eV (46% of the mean size) in rev-vdW-DF2, 0.50 (55%) in r²SCAN+rVV10, 0.35 (39%) in optB88-vdW and 0.16 (18%) in RPBE. On average rev-vdW-DF2 put the 7 from the gas 0.56 eV (77%) too low, the 5 splittings on the surface 0.29 eV (31%) too low and the 3 recombinations 0.28 eV (22%) too high. In rev-vdW-DF2, 29 differences between them of over 0.2 eV (0.87 on average) were 58% off, and 86% had the right sign. So rev-vdW-DF2 missed our pass mark (0.2 eV and 25%, with differences under 50% off and 85% right in sign). RPBE met it. Trends between faces are barely tested. No measured case had a halogen, a precursor or a large ligand, or was on Mo or a silicide. That check is of clean faces. Among spectators only two values were checked, water's binding among O on Ru and CO's barrier to burning among O on Rh (with 0.44 of a layer, against the measured 0.5), and the mean absolute error was 0.18 eV (20% of the mean size) in rev-vdW-DF2, 0.33 (37%) in r²SCAN+rVV10, 0.18 (21%) in optB88-vdW and 0.27 (30%) in RPBE. These are too few for a pass."], "members": [{"member": "none", "rev-vdW-DF2": -2.83, "r²SCAN+rVV10": -3.29, "optB88-vdW": -2.82, "RPBE": -0.6}, {"member": "(Cp)*, 3 in the cell, or 1.9 a nm² (Cp is cyclopentadienyl, C5H5)", "note": "On the lowest proposed path DFT found no saddle, and its start relaxed straight to the products. Its own record lists doubts.", "rev-vdW-DF2": -1.68, "r²SCAN+rVV10": -2.15, "optB88-vdW": -1.65, "RPBE": 1.31}, {"member": "NH*, 9 in the cell, or 5.7 a nm²", "note": "Its own record lists doubts.", "rev-vdW-DF2": -0.95, "r²SCAN+rVV10": -1.37, "optB88-vdW": -0.98, "RPBE": 1.62}, {"member": "CO*, 12 in the cell, or 7.6 a nm²", "note": "Its own record lists doubts.", "rev-vdW-DF2": -2.4, "r²SCAN+rVV10": -3.02, "optB88-vdW": -2.48, "RPBE": 1.12}, {"member": "O*, 16 in the cell, or 10.2 a nm²", "note": "Its own record lists doubts.", "rev-vdW-DF2": -1.4, "r²SCAN+rVV10": -2.19, "optB88-vdW": -1.49, "RPBE": 1.34}, {"member": "H*, 20 in the cell, or 12.7 a nm²", "note": "Its own record lists doubts.", "rev-vdW-DF2": -1.95, "r²SCAN+rVV10": -2.35, "optB88-vdW": -1.95, "RPBE": 0.44}], "agreement": {"margin": 0.05, "all methods but RPBE": {"on_each_member's_sign": {"agree": 6, "disagree": 0}, "on_each_pair's_order": {"agree": 14, "disagree": 0, "too_close_to_tell": 1}}, "all methods": {"on_each_member's_sign": {"agree": 1, "disagree": 5}, "on_each_pair's_order": {"agree": 13, "disagree": 1, "too_close_to_tell": 1}}, "r²SCAN+rVV10 against rev-vdW-DF2": {"on_each_member's_sign": {"agree": 6, "disagree": 0}, "on_each_pair's_order": {"agree": 14, "disagree": 0, "too_close_to_tell": 1}, "mean_difference": -0.527, "mean_absolute_difference_as_percent_of_the_mean_size": 28.2, "mean_absolute_difference_in_changes_between_members_as_percent_of_their_mean_size": 20.2}, "optB88-vdW against rev-vdW-DF2": {"on_each_member's_sign": {"agree": 6, "disagree": 0}, "on_each_pair's_order": {"agree": 15, "disagree": 0}, "mean_difference": -0.0267, "mean_absolute_difference_as_percent_of_the_mean_size": 2.1, "mean_absolute_difference_in_changes_between_members_as_percent_of_their_mean_size": 7.1}, "RPBE against rev-vdW-DF2": {"on_each_member's_sign": {"agree": 1, "disagree": 5}, "on_each_pair's_order": {"agree": 13, "disagree": 1, "too_close_to_tell": 1}, "mean_difference": 2.74, "mean_absolute_difference_as_percent_of_the_mean_size": 146.7, "mean_absolute_difference_in_changes_between_members_as_percent_of_their_mean_size": 66.5}}}]}